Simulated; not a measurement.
{"formula": "CaCuZn6", "space_group": "P4/mmm", "property": "optical response and colour of a metal", "method": {"name": "r²SCAN", "program": "dft", "known_error": "In our tests on 21 metals, its reflectance near 633 nm missed the measured one by 4 percentage points in the median, but by 19 to 28 in copper, TiN and AuAl₂, and in an earlier test by 38 in VN."}, "notes": ["The spectrum is that of independent particles, without local fields or spin–orbit coupling. The free electrons' damping isn't calculated, but taken as 0.1 eV. The transitions between bands are smeared by 0.1 eV, and their lifetimes, which would smooth peaks and dips, are left out.", "A reflectance is a flat surface's at normal incidence, and the colour is that of its mirror reflection in daylight. They and ε are means over polarisations. The film is free-standing and has that mean ε, and the sunlight is AM1.5G. The sphere is far smaller than the wavelength, and a value for a range is a mean over photon energy.", "The lowest plasmon is taken as the first energy at which ε₁ rises through zero with an ε₂ under 2, or under 5 if that zero is sharp. The strongest peak of energy loss can lie far higher. Over 8 eV ε₁ often grazes zero, so the plasmon can be many eV wide, and another zero could have counted. Its energy hasn't been tested against measurement."], "values": {"unscreened_plasma_energy_of_free_electrons_eV": 6.96, "least_unscreened_plasma_energy_over_polarisations_eV": 6.09, "polarisation_of_plasmon_and_onset": "across c", "lowest_plasmon_eV": 11.55, "interband_onset_eV": null, "reflectance_percent": {"450 nm": 77, "550 nm": 82, "633 nm": 85, "650 nm": 86}, "permittivity_at_633_nm": {"ε1": -22, "ε2": 9.6}, "interband_ε2": {"0.5 eV": 114, "0.75 eV": 67, "1 eV": 40, "1.25 eV": 36, "1.5 eV": 21, "2 eV": 8.5, "3 eV": 4.0, "5 eV": 3.6}, "plasmonic_quality_−ε1/ε2_at_633_nm": 2.3, "colour_CIELAB": {"L*": 92, "a*": 2, "b*": 4, "C*": 5}, "sunlight_absorbed_by_an_opaque_piece_percent": 18, "daylight_through_a_10_nm_film_percent": 32, "width_of_hyperbolic_range_eV": 0.0, "absorption_of_a_small_sphere_in_water_um2_per_um3": {"400 to 700 nm": 19, "700 to 1350 nm": 1.8}, "mean_interband_ε2_from_800_to_2500_nm": 51}, "structure": {"cell": {"a": 4.124, "c": 8.126}, "sites": [["Ca", "1a", 0, 0, 0], ["Cu", "1b", 0, 0, 0.5], ["Zn", "2h", 0.5, 0.5, 0.151], ["Zn", "4i", 0, 0.5, 0.3352]], "relaxed_in": "r²SCAN", "starting_structure": "a calculated one from the Alexandria database"}, "ground_state": {"method": "r²SCAN", "program": "dft", "energy_above_hull_meV_per_atom": 107, "magnetic_order": "none"}, "notes_on_the_results": {"notes": ["The free electrons' plasma energy is 6.96 eV (7.4 across c and 6.1 along c). The plasmon is given for light polarised across c, where the crystal conducts best. With the transitions between bands, the lowest plasmon lies at 11.55 eV, where that polarisation's ε₁ rises through zero and ε₂, with the free electrons' part, is 0.73.", "Up to 8 eV, the mean ε₂ of the transitions between bands has a local peak of 7.7 at 3.8 eV. For light polarised across c, the ε₂ of the transitions between bands is already over 1 at 0.3 eV, the lowest energy that is looked at, so no onset is given. A clear window, in which it stays under 1 just above the plasmon, is looked for only where the plasmon lies under 5 eV.", "At 633 nm, depending on the polarisation, it reflects 84% across c and 88% along c, a contrast of 4 points.", "The absorption of a small sphere of it in water has no strong, clear peak between 0.5 and 5 eV, but rises to 143 μm² per μm³ by 5 eV. The sphere's plasmon needs ε₁ near −3.5 and a small ε₂.", "From 3.36 eV to 3.55 eV, ε₁ is negative for one polarisation and positive for another. But to count as hyperbolic it has to be larger in size than ε₂ in both, and no such range is 0.05 eV wide. Within that stretch it comes nearest at 3.44 eV, where ε is −4.6 + 5.6i across c and 0.36 + 7.3i along c."]}, "run_times": {"this_property": ["r²SCAN single point with independent-particle optics (8 atoms, 432 k-points, 101 bands, k·p interpolation between the k-points): 87 s on 4 vCPUs (Intel Xeon)."]}}